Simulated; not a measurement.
{"formula": "LaPtP", "space_group": "I4_1md", "property": "orbital make-up of the electronic states", "method": {"name": "r²SCAN, with Löwdin's projections of the states", "program": "our DFT code", "known_error": "In our tests on 61 crystals, our DFT code and VASP agreed within 0.05 eV on a centre and 1 point on a share nine times in ten, but another choice of orbitals often changes a share by 10 to 60% of itself, and typically moves a centre by 0.1 eV, or by 0.3 for an early metal's d and 0.7 for a metal's p."}, "notes": ["Our DFT code projects the states on free atoms' orbitals, made orthogonal by Löwdin's method, and our own script averages over energy, so counts and shares are approximate.", "A shell's centre is the mean energy of the middle 80% of its filled states, over all its element's atoms, and its marks are the means around their 10% and 90% points. Its count includes its share of the bonds, so a formally empty shell has one too.", "Energies are from the Fermi level, and states are counted down to −12 eV, or −17 for La 5d and P 3p. A shell may have gaps between its marks, so its centre is a mean and needn't be a level. Weight in a distant band can pull a mark far out, and the centre too.", "Densities of states are of both spins, and are converged to about 5%, except beside narrow peaks and in dips. Those at the Fermi level are averaged over about 0.1 eV, so beside a steep edge they take in its tail.", "The rest of the states lies in shells that aren't named, such as most elements' outer s, or in no orbital, as between the atoms. Most metals' empty p shells aren't projected on, so their neighbours' counts and shares take in part of that weight.", "The d shell of La is wide enough to take in part of the neighbours' states, so its weight in the filled states and at the Fermi level can be too high.", "The f shell of La is empty in the free atom, so its count is mixed in from other states, and its weight in the filled states and at the Fermi level depends much on the projection.", "These states are calculated without spin–orbit coupling, which would split Pt 5d."], "structure": {"cell": {"a": 4.18, "c": 14.571}, "sites": [["La", "4a", 0, 0, 0], ["Pt", "4a", 0, 0, 0.4143], ["P", "4a", 0, 0, 0.5828]], "relaxed_in": "r²SCAN", "starting_structure": "a calculated one from the Alexandria database"}, "values": {"filled_shells": {"La 5d": {"electrons_per_atom": 2.0, "centre_eV": -3.12, "lower_mark_eV": null, "upper_mark_eV": -0.5}, "La 4f": {"electrons_per_atom": 0.2, "centre_eV": -2.28, "lower_mark_eV": -5.5, "upper_mark_eV": -0.3}, "Pt 5d": {"electrons_per_atom": 8.9, "centre_eV": -3.9, "lower_mark_eV": -5.7, "upper_mark_eV": -1.9}, "P 3p": {"electrons_per_atom": 3.7, "centre_eV": -3.78, "lower_mark_eV": -6.3, "upper_mark_eV": -0.9}}, "states_at_the_fermi_level_per_eV_per_atom": 0.41, "mean_states_per_eV_per_atom_in_ranges_from_the_fermi_level": {"−1.5 to 0 eV": 0.48, "−0.3 to 0 eV": 0.39, "0 to 0.3 eV": 0.38, "0 to 1.5 eV": 0.45}, "shares_at_the_fermi_level_percent": {"La 5d": 48, "P 3p": 17, "Pt 5d": 13, "La 4f": 5, "the rest": 17}, "states_at_the_fermi_level_per_eV_per_atom_of_its_element": {"La 5d": 0.59, "La 4f": 0.066, "Pt 5d": 0.16, "P 3p": 0.2}}, "ground_state": {"method": "r²SCAN", "program": "our DFT code", "energy_above_hull_meV_per_atom": 0, "magnetic_order": "none"}, "notes_on_the_results": {"notes": ["Part of La 5d lies far down, among the s bands, which pull its lower mark down to −8.3 eV, so that isn't given as a value.", "Within 1.5 eV of the Fermi level the density of states, per eV and atom and averaged over about 0.1 eV, is highest (0.68) at +0.80 eV. It stays above half of that from −2.53 to +1.33 eV, which reaches beyond those 1.5 eV. Within 1.5 eV of the Fermi level it is lowest (0.13) at +1.45 eV."]}, "run_times": {"this_property": ["Our DFT code, r²SCAN single point with density of states (6 atoms, 9×9×9 k-mesh, 16×16×16 k-mesh for the density of states): 22 s on 16 vCPUs (AMD EPYC)."]}}